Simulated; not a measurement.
{"formula": "Ag3PSe4", "space_group": "I-42m", "property": "electronic permittivity and Born charges", "method": {"name": "HSE06 perturbation theory, with the ions held, on the structure from r²SCAN+rVV10", "program": "dft", "known_error": "In our tests of HSE06 on 19 crystals without moments, the electronic permittivity was typically 2% from the measured one, and at worst 35% too low."}, "notes": ["The indices and the reflectance, at normal incidence, hold well below the gap and above the vibrations, and the polarisability is by Clausius and Mossotti's relation. A single permittivity is a mean over directions, and the single index and the reflectance follow from the mean electronic permittivity. The principal indices are listed lowest first, and the birefringence is their spread.", "Tensors have x along a and y in the plane of a and b, and a Born tensor is that of the atom at its site's listed position, with a row for each direction of the field. An element's sites are numbered in the structure's order.", "The remaining notes are on the crystal's structure and ground state.", "r²SCAN+rVV10 puts Cu's and Ag's filled d levels too high, so such a compound's gap is typically 0.6 to 1.1 eV too narrow, and can close."], "caution": "Some of these results are doubtful; see the notes after them.", "structure": {"cell": {"a": 5.931, "c": 11.221}, "sites": [["Ag", "2a", 0, 0, 0], ["Ag", "4d", 0, 0.5, 0.25], ["P", "2b", 0, 0, 0.5], ["Se", "8i", 0.2183, 0.2183, 0.386]], "relaxed_in": "r²SCAN+rVV10", "starting_structure": "a calculated one from the Open Quantum Materials Database"}, "values": {"electronic_permittivity": 7.44, "refractive_index": 2.73, "principal_refractive_indices": [2.725, 2.725, 2.732], "birefringence": 0.007, "reflectance_below_the_gap": 0.215, "electronic_polarisability_Å3_per_formula_unit": 32.1, "electronic_permittivity_tensor": [[7.42, 0, 0], [0, 7.42, 0], [0, 0, 7.46]], "born_charges_e": [{"site": "Ag1", "mean": 1.27, "tensor": [[1.55, 0, 0], [0, 1.55, 0], [0, 0, 0.7]]}, {"site": "Ag2", "mean": 1.18, "tensor": [[1.15, -0.11, 0], [0.11, 1.15, 0], [0, 0, 1.23]]}, {"site": "P", "mean": 2.48, "tensor": [[2.53, 0, 0], [0, 2.53, 0], [0, 0, 2.39]]}, {"site": "Se", "mean": -1.53, "tensor": [[-1.6, -0.58, 0.49], [-0.58, -1.6, 0.49], [0.48, 0.48, -1.39]]}]}, "ground_state": {"method": "r²SCAN+rVV10", "program": "dft", "energy_above_hull_meV_per_atom": 41, "magnetic_order": "none"}, "notes_on_the_results": {"notes": ["Those differ slightly, which adds to the error of any difference between the runs, and can by itself fail a check.", "The field's first k-mesh was too coarse, so HSE06's response is from a finer one.", "Where the gap without exact exchange is narrow or closed, as it is here, HSE06's electronic permittivity can be far off.", "The structure's stability wasn't tested in HSE06. In r²SCAN+rVV10 a vibration at Γ is imaginary, at 26i cm⁻¹.", "The remaining notes are on the crystal's structure and ground state.", "Another structure of this formula, one from the Materials Project in space group Pmn2_1, lies 26 meV per atom below the crystal."]}, "run_times": {"this_property": ["HSE06 single point (8 atoms, 36 k-points): 14 s on 16 vCPUs (AMD EPYC).", "HSE06 DFPT permittivity and Born charges with their ground state (8 atoms, 36 k-points): 13 min on 16 vCPUs (AMD EPYC).", "r²SCAN DFPT permittivity and Born charges with their ground state (8 atoms, 36 k-points): 2.2 min on 4 vCPUs (AMD EPYC).", "r²SCAN DFPT permittivity and Born charges with their ground state (8 atoms, 200 k-points, 600-point k-mesh for the density and further k-points of its own for the field's response): 61 s on 16 vCPUs (AMD EPYC).", "HSE06 DFPT permittivity and Born charges with their ground state (8 atoms, 147 k-points, further k-points of its own for the field's response): 2.2 min on 32 vCPUs (AMD EPYC).", "Together these used 5.1 vCPU-hours."]}}